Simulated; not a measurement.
{"formula": "LaNb7O19", "space_group": "P321", "property": "lattice thermal conductivity", "of": {"temperature_K": 300}, "method": {"name": "harmonic phonons by finite displacements in r²SCAN", "program": "Our DFT code for the forces and phonopy 4.13 for the interpolation, with our own scripts for the force constants and sums", "known_error": "In our tests of r²SCAN, 11 of 136 crystals with a measured structure had an imaginary mode, and in 7 crystals whose lowest mode was at 20i to 73i cm⁻¹, VASP's lay within 9 cm⁻¹ of it."}, "notes": ["The remaining notes are on the crystal's structure and ground state.", "The gap in r²SCAN is typically 20 to 30% too narrow, by our tests."], "values": {"conductivity_W_per_m_K": null}, "structure": {"cell": {"a": 6.255, "c": 20.11}, "sites": [["La", "2d", "1/3", "2/3", 0.1537], ["Nb", "2d", "1/3", "2/3", 0.8414], ["Nb", "3e", 0.6448, 0, 0], ["Nb", "3f", 0.359, 0, 0.5], ["Nb", "6g", 0.0004, 0.359, 0.3124], ["O", "2d", "1/3", "2/3", 0.0226], ["O", "2d", "1/3", "2/3", 0.2854], ["O", "2d", "1/3", "2/3", 0.511], ["O", "2d", "1/3", "2/3", 0.6821], ["O", "3e", 0.2429, 0, 0], ["O", "3f", 0.757, 0, 0.5], ["O", "6g", -0.0002, 0.7546, 0.6927], ["O", "6g", 0.0347, 0.4133, 0.4032], ["O", "6g", 0.0537, 0.4287, 0.7907], ["O", "6g", 0.0575, 0.6206, 0.9058]], "relaxed_in": "r²SCAN", "starting_structure": "a measured one from the Crystallography Open Database"}, "ground_state": {"method": "r²SCAN", "program": "our DFT code", "energy_above_hull_meV_per_atom": 0, "magnetic_order": "none"}, "notes_on_the_results": {"notes": ["No conductivity was calculated, since the Boltzmann equation needs every phonon to be real.", "There are imaginary modes at 2 of the 4 wavevectors that were calculated. The lowest calculated mode is 48i cm⁻¹ at M. It has 75% of its kinetic energy on Nb and 25% on O, and moves the atoms mostly perpendicular to c. O moves furthest. So the crystal would distort at 0 K, unless zero-point motion prevents it. Heat can make such a structure stable, which harmonic phonons can't show. The interpolation between the waves goes down to 64i cm⁻¹, which may be its own error."]}, "run_times": {"this_property": ["Our DFT code, r²SCAN single point, 250 runs: from 36 s (54 atoms, 72 k-points) to 7.0 min (108 atoms, 36 k-points) on 16 vCPUs, summing to 11 h.", "Our DFT code, r²SCAN DFPT permittivity and Born charges with their ground state (54 atoms, 36 k-points, further k-points of its own for the field's response): 42 s on 16 vCPUs (AMD EPYC).", "phonopy, phonon spectrum and thermal properties from given force constants (54 atoms): 54 s on 4 vCPUs (Intel Xeon).", "phonopy, phonon density of states from given force constants (54 atoms): 15 s on 4 vCPUs (Intel Xeon).", "Together these used 180 vCPU-hours."]}}